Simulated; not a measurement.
{"formula": "LaAs2P3", "space_group": "P2_1/m", "property": "point defect", "of": {"defect": "La vacancy"}, "method": {"name": "HSE06 supercell at one k-point, with the atoms held where r²SCAN left them after a search in PBEsol, and corrected for its size", "program": "VASP 6.6.1, with our DFT code for the band gap and the permittivities, our DFT code for the step to the valence-band top, and pydefect 0.10.1 for the correction", "known_error": "This sort of defect wasn't checked systematically, but donors' levels deeper than 0.1 eV were 0.3 eV from measured ones on average, and anion vacancies' 0.5 eV; those tests had no host whose gap r²SCAN closes. Any check of this hybrid's levels against measurement, here or in the notes, used r²SCAN's step from the supercell's highest filled level to the valence-band top. None was repeated with the hybrid's own step, which is used here. That step is calculated in our DFT code, and is taken to be the same in VASP."}, "notes": ["Charges from +1 to −3 were calculated, in a supercell of 48 atoms whose images lie 9.9 Å apart. There, at one mean-value k-point, away from Γ, VASP relaxed 40 defect structures with PBEsol, and then, with r²SCAN, the best at each charge that the defect held. A relaxation stops, often at its first step in the second functional, once it is predicted to gain under 4 meV more in the first or 8 meV in the second, and that gain is counted. One that runs out of steps may have up to 50 meV left. The size correction (after Kumagai and Oba) uses a static permittivity of 15 to 20 by axis, from our DFT code's perturbation theory with r²SCAN. That functional gives this crystal next to no gap, so the permittivity is a rough one, from a coarse k-mesh that avoids the points of high symmetry, and with the response to a field in HSE06."], "caution": "Some of these results are doubtful; see the notes after them.", "structure": {"cell": {"a": 4.967, "b": 9.854, "c": 5.771, "beta": 107.26}, "sites": [["La", "2e", 0.0807, 0.25, 0.3861], ["As", "4f", 0.2785, 0.5517, 0.3778], ["P", "2e", 0.2837, 0.25, 0.9325], ["P", "4f", 0.3841, 0.593, 0.0219]], "relaxed_in": "r²SCAN", "starting_structure": "a calculated one, made by putting other elements into a structure from the Materials Project or the Crystallography Open Database and relaxing it with the learned potential PET-OMat"}, "values": {"host_band_gap_eV": 0.09, "stable_charges": null, "transition_levels": [{"charges": "0/-1", "above_valence_band_eV": 0.02, "below_conduction_band_eV": 0.07, "kind": "shallow acceptor"}, {"charges": "-1/-2", "above_valence_band_eV": null, "below_conduction_band_eV": null}]}, "ground_state": {"method": "r²SCAN", "program": "our DFT code", "energy_above_hull_meV_per_atom": 11, "magnetic_order": "none"}, "notes_on_the_results": {"notes": ["VASP then ran HSE06 on two of the defect's structures and on the perfect cell, with the atoms held. Those are the states that were stable in r²SCAN or might become so, and the hybrid hasn't tested any other charge. The valence-band top is the perfect cell's highest level, moved by HSE06's own step from its k-point to the true top, and the gap of 0.1 eV is HSE06's by our DFT code. The step from the perfect cell's highest filled level to the valence-band top is 0.32 eV, by two HSE06 runs in our DFT code on r²SCAN's structures: the perfect supercell at its one k-point, and the crystal's own cell on a k-mesh. Having only one k-point shifts that level, usually downwards through the exact exchange, and counting the step from it cancels that error.", "At a charge of −2 the defect keeps a hole that may be widely spread, and that it would lose at a charge of −3, which didn't come out stable. In so small a cell that hole's exchange with itself and the size correction would bind it too deeply, so the stable charges, and any level beside −2, aren't settled.", "A hybrid can put a charge's structures and spins in another order than r²SCAN does, and tends to favour bonds between anions. So any other one that r²SCAN had relaxed was to be repeated too, if by r²SCAN's differences of energy it would come within 0.2 eV of being stable in HSE06, within 0.5 eV at a charge that HSE06 hadn't yet run, or within 0.8 eV where it has more such bonds than r²SCAN's choice. None came so near.", "As the Fermi level rises through the gap, the defect's charge seems to go from 0 to −1, then −2. (0/−1) is shallow: no deeper state of its hole was found, and a hydrogen-like model with a calculated band mass of 0.45 free-electron masses binds it by roughly 0.019 eV. (−1/−2) is shallow: no deeper state of its hole was found, and a hydrogen-like model with a calculated band mass of 0.45 free-electron masses binds it by roughly 0.078 eV. No positive state was found to be stable in the gap.", "Counting from the valence-band top, the study from r²SCAN's energies, in the same gap, has (0/−1) shallow, about 0.019 eV from the valence-band top by a hydrogen-like model; (−1/−2) shallow, about 0.078 eV from the valence-band top by a hydrogen-like model.", "At a charge of −3, its 4 nearest P (at first 3.01 to 3.17 Å away) move about 0.05 Å inwards, and its 6 nearest As (at first 3.14 to 3.64 Å away) move by under 0.05 Å on average.", "In HSE06 some of the charge is in a band at a charge of −2, so that state is left out.", "At the higher charges, the vacancy's holes can bond the anions around it in many ways. So further starting structures brought those anions together, or moved one towards the empty site. The most promising new structures, if any, were also relaxed in r²SCAN, and count where it finds them clearly lower. A still lower one isn't ruled out. Much of the conduction-band bottom lies on La, whose 4f levels r²SCAN misplaces, so the defect's levels are less sure than usual.", "These further numbers aren't settled. A state at a charge of −2 isn't counted, since some of the charge is in a band. If it is counted, then by HSE06's own states, at −2 and −3, (−2/−3) lies 0.20 eV inside the conduction band, and the charge is −2 throughout the gap. The energy of so spread a hole depends on the cell. At its one k-point, the perfect crystal's highest filled level lies 0.32 eV below the valence-band top, and the hole gains up to 0.12 eV by exchange with itself.", "With so narrow a gap in r²SCAN the bands are far from parabolic, so the band mass is rough, and so is a shallow level's depth.", "A shallow level's depth isn't the hybrid's own, since the model takes its mass and permittivity from the study in r²SCAN. The level (0/−1) lies so near the conduction-band bottom that the charge −1 may not be stable.", "The remaining notes are on the crystal's structure and ground state.", "The ground state's bands, in r²SCAN, touch or overlap only slightly, and that functional can close a real gap."]}, "run_times": {"this_property": ["Our DFT code, r²SCAN single point (12 atoms, 40 k-points): 13 s on 4 vCPUs (Intel Xeon Platinum 8259CL).", "Our DFT code, HSE06 single point with band energies, 2 runs (12 atoms, 72 k-points): 3.0 min (bands at 5 k-points) and 4.8 min (bands at 4 k-points) on 16 vCPUs (AMD EPYC).", "Our DFT code, r²SCAN single point with band energies (12 atoms, 90 k-points, bands at 4 k-points): 10 s on 4 vCPUs (AMD EPYC 9R45).", "Our DFT code, r²SCAN DFPT permittivity and Born charges with their ground state (12 atoms, 40 k-points): 28 min on 4 vCPUs (Intel Xeon Platinum 8259CL).", "Our DFT code, HSE06 DFPT permittivity and Born charges with their ground state (12 atoms, 40 k-points): 54 min on 32 vCPUs (Intel Xeon).", "Our DFT code, r²SCAN DFPT Γ-point phonons with their ground state (12 atoms, 40 k-points): 45 min on 4 vCPUs (Intel Xeon 6975P-C).", "pydefect, finite-size charge corrections, 44 runs: 2 to 3 s each on 4 vCPUs, summing to 1.9 min.", "Our DFT code, HSE06 single point of the perfect supercell for the step to the valence-band top (48 atoms, 1 k-point): 8 s on 16 vCPUs (Intel Xeon).", "Our DFT code, HSE06 single point with band edges for the step to the valence-band top (12 atoms, 90 k-points): 10 s on 16 vCPUs (Intel Xeon).", "Its runs, timed or not, include those on the perfect crystal, and the semilocal search for the defect's structures."]}}